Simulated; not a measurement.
{"fragment": "AlH(acac)", "formula": "AlC5H8O2", "abbreviations": {"acac": "acetylacetonate, C5H7O2"}, "face": "θ-CuAl₂(101)", "about": "Part of a network of reactions for the thermal atomic layer deposition of CuAl2 on itself. The slab was cut from the crystal at rev-vdW-DF2's lattice (a = 6.044, c = 4.870 Å), and is 6.3 Å thick, with its lowest 42% of atoms held and Al and Cu outermost. In rev-vdW-DF2 its surface energy is 20% above that of the lowest face that was tried, (001), at chemical potentials midway between those of the film's equilibria with its two neighbouring solids. In rev-vdW-DF2's tests of this slab with Cl, CO and an adatom, a finer k-mesh than the energies' moved an energy of adsorption by up to 0.03 eV (2.5%), a wider cell (where the site was the same) by 0.01 eV (1.1%), and more held layers by 0.11 eV (10.4%), where the percentages are of those energies' mean size. By rev-vdW-DF2's static energies this ending would take up more Al even at the film's Al-poor limit, so a lone fragment here binds to a face that would probably be partly covered. The film is taken to be this form of the crystal, though it may grow in another, or be amorphous.", "method": "Plane-wave PAW DFT. rev-vdW-DF2 made the structures and vibrations, from starts that learned potentials proposed, and r²SCAN+rVV10, optB88-vdW and RPBE are single points on those structures. optB88-vdW is close kin to rev-vdW-DF2, so their agreement shows little, and RPBE has no dispersion, so it binds large fragments too weakly. A star marks what is adsorbed. Each fragment is alone in its cell on a clean face, where a film that grows is crowded and rough. Energies are electronic, with no zero-point energy unless they say so. The slab is Al48Cu24, with its lowest 30 atoms held, in a cell of 1.41 nm² by 22.5 Å, with a dipole correction. Its k-mesh is 2×2 shifted for structures and 3×3 shifted for energies, which are extrapolated from a Gaussian smearing of 0.2 eV. Each energy had a search for lower electronic states. rev-vdW-DF2's also tested for a magnet, and the other methods have spin only where it found one. Free molecules and solids were relaxed in rev-vdW-DF2 too, in cells and meshes of their own, and each method has one cutoff for them and the slab. Atoms count as bonded within 1.22 times the sum of their covalent radii plus 0.1 Å, and hollows of different stacking aren't told apart. Wavenumbers are with the slab held still, so by the reduced mass the stretch of a bond to one of its atoms is too low, by up to about half where that atom is much the lighter.", "search": "The learned potential PET-MAD relaxed 112 starts, which were made by docking it at random sites. It then tried 96 changes to the lowest. Another learned potential relaxed 144 more starts. DFT relaxed 5 of the proposed structures.", "known_errors": ["Against 9 binding energies of H, O and small molecules on Ru, Rh and Ir, derived from measurements, the mean absolute error was 0.33 eV (29% of the mean size) in rev-vdW-DF2, 0.49 (43%) in r²SCAN+rVV10, 0.33 (29%) in optB88-vdW and 0.29 (25%) in RPBE. In rev-vdW-DF2, all of them were too strong. RPBE's error is mostly that of NH₃ and two alkanes, which it binds too weakly or not at all. In rev-vdW-DF2, 7 differences between them of over 0.2 eV (0.61 on average) were 25% off, and 100% had the right sign. So rev-vdW-DF2 missed our pass mark (0.2 eV and 25%, with differences under 50% off and 85% right in sign). Trends between faces are barely tested. No measured case had a halogen, a precursor or a large ligand, or was on Mo or a compound.", "In all 26 whole reactions that were checked against tabulated enthalpies (of metal halides, carbonyls and RuO₄), all four methods put the way from the gaseous precursor to the film too far uphill, by a mean 1.6 to 1.9 eV a molecule (47% to 57% of the mean size). Their spread doesn't show this error, and how it's shared among the steps is unknown.", "A random 75 early fragments were searched again, about three times as hard and from another seed. In rev-vdW-DF2 that found a state over 0.1 eV lower (3% of a mean formation energy) in 6 of them, by at most 0.8 eV. The larger ones among them had had about 50 to 65 starts on PET-MAD, where later ones have 112."], "first_starts_that_became_something_else_on_PET-MAD": {"Al(acac)* + H*": 15, "AlH(cyclo[C(CH3)(O)C(CH3)(O)CH])*": 2}, "formation_energy_eV": {"reaction": "Al(solid) + 5 CH4(g) + 2 H2O(g) → AlH(acac)* + 8 H2(g)", "rev-vdW-DF2": 2.64, "r²SCAN+rVV10": 3.11, "optB88-vdW": 2.2, "RPBE": 5.08, "range": "2.88 eV, 88% of their mean size (0.91 eV without RPBE)", "signs": "agree"}, "in_rev-vdW-DF2": {"bonded": "Al to 2 Al and 1 Cu; O to 1 Al (×2); C to 1 Al", "bonds_to_the_slab_Å": {"Al1–Cu(s)": [2.41], "Al1–Al(s)": [2.96, 2.99], "O7–Al(s)": [1.92], "C10–Al(s)": [2.11], "O15–Al(s)": [1.92]}, "own_bonds_Å": {"C2–C6": 1.49, "Al1–O7": 1.86, "C6–O7": 1.41, "C6–C8": 1.35, "C8–C10": 1.48, "C10–C11": 1.52, "Al1–O15": 1.84, "C10–O15": 1.48, "Al1–H16": 1.58}, "bader_charge_e": -1.01, "bader_charges_e": {"Al1": 2.2, "C2": 0.04, "C6": 0.4, "O7": -1.46, "C8": -0.06, "C10": -0.11, "C11": 0.02, "O15": -1.44}, "work_function_eV": {"clean": 4.6, "with_it": 4.26}, "d_band_centre_of_the_bonded_atoms_when_clean_eV": -3.3, "largest_move_of_a_slab_atom_Å": 0.39, "poses_and_their_eV_above_it_on_the_structures_mesh": [["Al to 2 Al and 1 Cu; O to 1 Al (×2); C to 1 Al", 0.0], ["Al to 2 Al and 1 Cu; C to 1 Al; O to 1 Al (×2)", 0.0], ["Al to 2 Al and 1 Cu; C to 1 Al; O to 1 Al (×2)", 0.13], ["Al to 1 Al and 1 Cu; C to 1 Cu; O to 1 Al; C to 1 Al", 0.26], ["Al to 3 Al and 1 Cu; O to 1 Al (×2); C to 1 Cu", 0.29]], "structure_Å": "Al1 0.00 0.00 1.85; C2 -2.94 2.42 3.21; H3 -3.05 3.27 2.51; H4 -3.92 2.21 3.67; H5 -2.24 2.73 4.00; C6 -2.42 1.22 2.50; O7 -1.18 1.44 1.87; C8 -3.01 0.00 2.45; H9 -3.97 -0.07 2.98; C10 -2.64 -1.26 1.77; C11 -2.93 -2.48 2.64; H12 -4.00 -2.51 2.90; H13 -2.34 -2.45 3.57; H14 -2.69 -3.41 2.10; O15 -1.21 -1.30 1.38; H16 0.68 -0.17 3.27; Al(s) -0.61 -1.89 -0.35; Cu(s) 0.73 0.43 -0.40; Al(s) -0.95 2.27 0.16; Al(s) -3.75 -1.25 -0.02"}, "run_times": ["a search for a fragment's poses with the learned potential PET-MAD (88 atoms): 827 s on 16 vCPUs (AMD EPYC).", "relaxations with a learned potential, and not DFT (88 atoms): 40 s on one shared H100.", "rev-vdW-DF2 relaxation of a slab, 6 runs (72 to 88 atoms): 53 to 225 s each on 16 vCPUs (AMD EPYC, Intel Xeon).", "rev-vdW-DF2 single point on a slab, with a search for lower electronic states, 3 runs (72 to 88 atoms): 18 to 447 s each on 16 vCPUs (AMD EPYC, Intel Xeon).", "r²SCAN+rVV10 single point on a slab, with a search for lower electronic states, 2 runs (72 to 88 atoms): 152 to 280 s each on 16 vCPUs (Intel Xeon).", "optB88-vdW single point on a slab, with a search for lower electronic states, 2 runs (72 to 88 atoms): 28 to 91 s each on 16 vCPUs (AMD EPYC, Intel Xeon).", "RPBE single point on a slab, with a search for lower electronic states, 2 runs (72 to 88 atoms): 21 to 38 s each on 16 vCPUs (AMD EPYC).", "rev-vdW-DF2 force constants of an adsorbate by finite differences in the DFT code, 3 runs (88 atoms): 386 to 720 s each on 16 vCPUs (AMD EPYC, Intel Xeon)."]}